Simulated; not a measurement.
{"formula": "C4H16CoN11O3", "space_group": "C2/c", "property": "relaxed structure and formation energy", "method": {"name": "r²SCAN+rVV10", "program": "dft", "known_error": "On molecular and organic crystals with hydrogen in our tests, none with a Hubbard U, it put 14 formation energies 0.1 eV per atom below their measured enthalpies, and made volumes 5% too small, on average. Its competing phases and elements may have used any of our builds. Put on one zero, their energies agreed within 0.13 meV per atom in nine of ten, but about one magnetic run in fifty ended in another state."}, "notes": ["The hull is built from a list of measured and predicted phases of these elements, in the same method. Most of those were relaxed by a learned potential and then loosely by DFT, which in a few left the potential's cell as it was.", "In our tests the cohesive energies of 22 transition metals missed by 0.4 eV per atom on average, and a compound carries its elements' errors in proportion.", "The formation energy leaves out zero-point energy, which matters with so much hydrogen, and in our tests those of compounds rich in N–H bonds lay 0.06 to 0.19 eV per atom below their measured enthalpies.", "The cohesive energy is relative to free atoms, and not to free molecules.", "An organic compound can lie far above the hull and still keep, since its bonds change only over high barriers.", "The groups are judged by their atoms' distances, and leave out bonds to metals.", "A label such as C1 counts that element's sites, in the structure's order.", "The formation energy is relative to ferromagnetic fcc Co (lower in r²SCAN+rVV10 than its usual form), graphite, O₂ molecules, N₂ molecules and H₂ molecules.", "Our list of phases has no other structure of this formula, so none was compared.", "r²SCAN makes azides too stable beside N₂. In our tests without dispersion, 11 metal azides all came out below their measured formation enthalpies (Gray and Waddington, 1956, Proc. R. Soc. Lond. A 235, 106), by 0.5 to 1.1 eV for each N₃ group. So an azide can seem stable though the real one would release energy by giving off N₂.", "In a crystal of molecules, the gap in r²SCAN+rVV10 was typically 35 to 45% narrower than by G₀W₀ in our tests."], "structure": {"cell": {"a": 13.459, "b": 9.372, "c": 9.232, "beta": 100.02}, "sites": [["Co", "4e", 0, 0.1986, 0.25], ["C", "8f", 0.1614, 0.1319, 0.1043], ["C", "8f", 0.1847, 0.2778, 0.1714], ["O", "4e", 0, 0.8018, 0.25], ["O", "8f", 0.0538, 0.3986, 0.8528], ["N", "4e", 0, 0.669, 0.25], ["N", "8f", 0.078, 0.1877, 0.4485], ["N", "8f", 0.0869, 0.3428, 0.1857], ["N", "8f", 0.0944, 0.0587, 0.1919], ["N", "8f", 0.1262, 0.2889, 0.4994], ["N", "8f", 0.1742, 0.3832, 0.5533], ["H", "8f", 0.0543, 0.3792, 0.0842], ["H", "8f", 0.0619, 0.0283, 0.6361], ["H", "8f", 0.0954, 0.4307, 0.2527], ["H", "8f", 0.1193, 0.1434, -0.0075], ["H", "8f", 0.1358, 0.0222, 0.2876], ["H", "8f", 0.2241, 0.3445, 0.1029], ["H", "8f", 0.2299, 0.07, 0.1018], ["H", "8f", 0.2304, 0.2685, 0.2806]], "relaxed_in": "r²SCAN+rVV10", "before_relaxation": {"source": "a measured one from the Crystallography Open Database", "space_group": "C2/c", "cell": {"a": 13.671, "b": 9.447, "c": 9.343, "beta": 100.35}, "sites": [["Co", "4e", 0, 0.199, 0.25], ["C", "8f", 0.1586, 0.1322, 0.1048], ["C", "8f", 0.1824, 0.277, 0.1713], ["O", "4e", 0, 0.8018, 0.25], ["O", "8f", 0.0542, 0.3969, 0.8505], ["N", "4e", 0, 0.6704, 0.25], ["N", "8f", 0.078, 0.1873, 0.4468], ["N", "8f", 0.086, 0.3417, 0.186], ["N", "8f", 0.0928, 0.0599, 0.1919], ["N", "8f", 0.1258, 0.2887, 0.4971], ["N", "8f", 0.1734, 0.3826, 0.5497], ["H", "8f", 0.0585, 0.372, 0.101], ["H", "8f", 0.0655, 0.017, 0.645], ["H", "8f", 0.0961, 0.421, 0.243], ["H", "8f", 0.1247, 0.1414, 0.0023], ["H", "8f", 0.1288, 0.035, 0.269], ["H", "8f", 0.2166, 0.3356, 0.1077], ["H", "8f", 0.2205, 0.0771, 0.1072], ["H", "8f", 0.226, 0.2684, 0.2677]]}}, "values": {"formation_energy_eV_per_atom": -0.182, "energy_above_hull_meV_per_atom": 275, "cohesive_energy_eV_per_atom": 4.03, "band_gap_eV": 2.28, "gap_is_direct": false, "least_direct_gap_eV": 2.3, "density_g_per_cm3": 1.88, "volume_Å3_per_atom": 8.19, "magnetic_order": "none", "covalent_groups_of_non_metals_per_formula_unit": {"C2H8N2": 2, "NO3": 1, "N3": 2}, "dimensions_of_bonding": 0, "is_polar": false, "nearest_neighbours_Å": {"N–H": 1.02, "C–H": 1.09, "N–N": 1.16, "O–N": 1.24, "Co–N": 1.95}, "neighbours": {"Co": "6 N (4 at 1.95 and 2 at 1.96 Å) [CoN₆ octahedron, angles 86 to 96°]", "C1 and C2": "2 H at 1.09 Å (109° apart), 1 N at 1.48 Å and 1 C at 1.51 Å (N–C–C 107°)", "O1 and O2": "1 N at 1.24 to 1.26 Å", "N1": "3 O (1 at 1.24 and 2 at 1.26 Å)", "N2": "1 N at 1.20 Å and 1 Co at 1.95 Å (N–N–Co 120°)", "N3 and N4": "2 H at 1.02 to 1.03 Å (106 to 107° apart), 1 C at 1.48 Å and 1 Co at 1.95 to 1.96 Å (C–N–Co 109°)", "N5": "2 N at 1.16 and 1.20 Å (177° apart)", "N6": "1 N at 1.16 Å", "H1 and H2": "1 N at 1.02 Å, facing 1 O at 2.14 to 2.15 Å (N–H···O 121 to 150°)", "H3": "1 N at 1.03 Å, facing 1 O at 1.98 Å (N–H···O 157°)", "H4, H6, H7 and H8": "1 C at 1.09 Å", "H5": "1 N at 1.02 Å, facing 1 N at 2.86 Å (N–H···N 130°, beyond van der Waals contact)"}, "lowest_mixture_of_other_formulas": [{"formula": "NH4CH2O2N", "space_group": "Ibam", "share_of_atoms": 0.471, "formation_energy_eV_per_atom": -0.731, "structure_is_from": "the Materials Project"}, {"formula": "C3H6N6", "space_group": "P2_1/c", "share_of_atoms": 0.357, "formation_energy_eV_per_atom": -0.23}, {"formula": "NH3", "space_group": "P2_13", "share_of_atoms": 0.076, "formation_energy_eV_per_atom": -0.365, "structure_is_from": "the Materials Project"}, {"formula": "N2", "space_group": "P4_2/mnm", "share_of_atoms": 0.067, "formation_energy_eV_per_atom": -0.047, "structure_is_from": "the Materials Project"}, {"formula": "Co", "share_of_atoms": 0.029}], "energy_above_that_mixture_meV_per_atom": 275}, "measured": ["Measured at 153 K: a = 13.671 Å, b = 9.447 Å, c = 9.343 Å and β = 100.35° (Wu et al., New Journal of Chemistry, 2013; COD 7053021). The relaxed volume is 3.4% smaller. In the measured cell, the relaxed fractional coordinates put every atom but H within 0.04 Å of its measured place, and every H within 0.22 Å. A measured place of H is often rough, above all where it was found with X-rays, which hardly see H and put it too near the atom that it is bonded to.", "Measured: volume 8.48 Å³/atom (153 K, diffraction)."], "notes_on_the_results": {"notes": ["DFT reaches this structure both by itself and after a learned potential has taken the relaxation's first steps. No distortion of lower symmetry was looked for, except any that an order of spins or orbitals brings, so the crystal may be unstable against one.", "The strongest bonds, judged by their lengths, form separate CoC₄N₁₀H₁₆ and NO₃ groups, and the shortest contact between those is O–H at 1.98 Å. Between atoms other than H it is O–N at 2.82 Å.", "No moments survive from a start with parallel spins.", "The band gap is indirect, from the zone-boundary point k = (0.5, 0.5, −0.5) to the zone-boundary point k = (1, 0, 0). The least direct gap lies at the zone-boundary point k = (1, 0, 0). Here k is in the reciprocal axes of the conventional cell."]}, "run_times": {"relaxation_and_ground_state": ["The learned potential PET-OMat, first guess at the structure, which DFT may not use (70 atoms): 20 s on 4 vCPUs (AMD EPYC).", "r²SCAN+rVV10 single point, 4 runs (70 atoms, 18 k-points, spin-polarised): 11 to 26 s each on 16 vCPUs, summing to 62 s.", "r²SCAN+rVV10 relaxation, 5 runs (70 atoms): from 12 s (75 k-points, 2 steps) to 65 s (18 k-points, 11 steps) on 16 vCPUs, summing to 2.1 min.", "r²SCAN+rVV10 single point with band energies, 2 runs (70 atoms, 18 k-points): 15 s (bands at 59 k-points) and 25 s (bands at 32 k-points) on 16 vCPUs.", "Together these used 62 vCPU-minutes."]}}